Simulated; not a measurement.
{"formula": "Ag3ZrF7", "space_group": "Cm", "property": "band gap under pressure", "method": {"name": "r²SCAN, from cells of slightly less and more volume with the shape and atoms relaxed, at 0 K", "program": "dft", "known_error": "In our tests of r²SCAN on nine mostly stiff crystals without moments, the gap's dE/d ln V was on average 1.0 eV from the measured one and its dE/dP 7 meV per GPa, though a soft crystal's error per GPa can be many times that."}, "notes": ["The remaining notes are on the crystal's structure and ground state.", "r²SCAN puts Cu's and Ag's filled d levels too high, so such a compound's gap is typically 1 to 2 eV too narrow, and can close."], "caution": "Some of these results are doubtful; see the notes after them.", "structure": {"cell": {"a": 7.73, "b": 7.612, "c": 6.272, "beta": 119.99}, "sites": [["Ag", "2a", 0, 0, 0], ["Ag", "4b", 0.0103, 0.214, 0.6062], ["Zr", "2a", 0.5563, 0, 0.1073], ["F", "2a", 0.3392, 0, 0.2043], ["F", "2a", 0.6304, 0, 0.8292], ["F", "2a", 0.8697, 0, 0.2804], ["F", "4b", 0.1453, 0.2884, 0.338], ["F", "4b", 0.3651, 0.1892, 0.8626]], "relaxed_in": "r²SCAN", "starting_structure": "a calculated one from the Alexandria database"}, "values": {"gap_slope_with_pressure_meV_per_GPa": -62.0, "gap_slope_with_log_volume_eV": 2.39, "least_direct_gap_slope_with_log_volume_eV": 1.47, "hydrostatic_bulk_modulus_GPa": 38.5}, "ground_state": {"method": "r²SCAN", "program": "dft", "energy_above_hull_meV_per_atom": 15, "band_gap_eV": 2.11, "magnetic_order": "none"}, "notes_on_the_results": {"notes": ["With 2% less and more volume (steps of 0.02 in ln V), and the shape and atoms relaxed, the pressure changes by +0.83 and −0.71 GPa, which is a bulk modulus of 38.5 GPa. Each 1% of volume changes a by 0.09%, b by 0.67% and c by 0.42%, and the angles too.", "The r²SCAN gap changes by −47 meV when squeezed and by +48 meV when stretched, so dE/d ln V is 2.39 eV and dE/dP is −62.0 meV per GPa.", "The least direct gap changes by −29 meV when squeezed and by +30 meV when stretched, so its dE/d ln V is 1.47 eV and its dE/dP is −38.2 meV per GPa.", "Its elastic constants didn't settle whether the structure is mechanically stable, and these results are for it with its symmetry kept."]}, "run_times": {"this_property": ["r²SCAN relaxation in a fixed cell, 9 runs (11 atoms, 240 k-points): from 18 s (2 steps) to 26 s (6 steps) on 16 vCPUs (AMD EPYC), summing to 3.2 min.", "r²SCAN single point with band energies, 3 runs (11 atoms, 60 k-points, bands at 44 k-points): 15 to 16 s each on 4 vCPUs (AMD EPYC), summing to 47 s.", "Together these used 55 vCPU-minutes."]}}